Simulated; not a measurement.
{"formula": "SrNi2Sn2", "space_group": "P4/nmm", "property": "surface energy and work function", "of": {"face": "(0 0 1)", "terminations": ["half a plane of Sr, with Sn at 1.27 Å beneath it as cut", "half a plane of Sr, with Ni at 1.34 Å beneath it as cut"]}, "method": {"name": "r²SCAN on a slab", "program": "dft", "known_error": "In our r²SCAN tests, work functions were 0.2 eV too low on average and up to 0.7 (37 faces of 16 crystals), and five elements' mean surface energies within 21% of measurement; compounds' are untested."}, "notes": ["The slab has no spin, so any moment that Ni would take up at the face is left out.", "The surface stress is rough: in our test on one face of a metal, it went from 0.8 to 1.9 N/m with the mesh and the thickness.", "The cut leaves half of one plane on each side, and a face that ends in a whole plane can have very different values.", "The cut breaks 19.9 Sr–Ni (3.36 to 3.44 Å), 19.9 Sr–Sn (3.42 to 3.47 Å) and 5.0 Ni–Sn (2.61 Å) bonds per nm², for the two new faces together.", "The slab's two sides differ, so its energy and stress are their means, and any pair of numbers is in the order of the terminations.", "The slab is bare and stoichiometric. A learned potential (PET-OMat) chose its cut and starting positions, from which r²SCAN relaxed it, with its middle held. A reconstruction may have been missed, and no other thickness was tried.", "The values leave out spin–orbit coupling."], "structure": {"origin_choice": 2, "cell": {"a": 4.483, "c": 10.31}, "sites": [["Sr", "2c", 0.25, 0.25, 0.2426], ["Ni", "2a", 0.75, 0.25, 0], ["Ni", "2c", 0.25, 0.25, 0.6279], ["Sn", "2b", 0.75, 0.25, 0.5], ["Sn", "2c", 0.25, 0.25, 0.8807]], "relaxed_in": "r²SCAN", "starting_structure": "a calculated one from the Open Quantum Materials Database", "slab": {"atoms": 40, "thickness_A": 20.6, "surface_cell": {"a": 6.34, "b": 6.34, "gamma": 90.0}}}, "values": {"mean_surface_energy_J_per_m2": 1.06, "work_function_eV": [2.12, 2.0], "mean_tensile_surface_stress_averaged_over_directions_N_per_m": -0.1, "outer_atoms_move_out_from_slab_middle_A": [{"Sr": -0.23}, {"Sr": -0.23}]}, "ground_state": {"method": "r²SCAN", "program": "dft", "energy_above_hull_meV_per_atom": 22, "magnetic_order": "none"}, "notes_on_the_results": {"notes": ["Another cut of this face gives 1.08 J/m², as the mean of its two sides."]}, "run_times": {"this_property": ["The learned potential PET-OMat, first guess at the structure, which DFT may not use (10 atoms): 8 s on 4 vCPUs (Intel Xeon).", "The learned potential PET-OMat, screening and relaxations of candidate slabs, 4 runs (at most 112 atoms): from 31 s (1 face) to 6.7 min (13 faces) on 16 vCPUs, summing to 8.6 min.", "r²SCAN relaxation in a fixed cell, 6 runs (cell with vacuum): from 40 s (30 atoms, 36 k-points, 4 steps) to 4.3 min (60 atoms, 20 k-points, 4 steps) on 16 vCPUs (Intel Xeon), summing to 10 min.", "r²SCAN single point, 11 runs: from 12 s (10 atoms, 1,183 k-points) to 3.5 min (60 atoms, 35 k-points, cell with vacuum) on 16 vCPUs, summing to 10 min.", "Together these used 7.7 vCPU-hours.", "These runs were for 6 cuts of its faces together."]}}